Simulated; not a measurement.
{"formula": "LaP", "space_group": "Fm-3m", "property": "an insulator's quasiparticle gap, as photoemission measures it", "method": {"name": "G₀W₀, starting from the crystal as relaxed in r²SCAN", "program": "dft", "settings": {"start": "HSE06"}, "as_run": ["G₀W₀ from HSE06, by the DFT code, on the structure that r²SCAN relaxed in the DFT code, with the screening's full dependence on frequency and without spin–orbit coupling or phonons."], "by_quantity": ["band gap, least direct gap: G₀W₀ from HSE06"], "in_general": "One step of many-body perturbation theory corrects a starting functional's band edges for screened exchange and correlation. Excitons, phonons and spin–orbit coupling, which usually lower absorption edges, are left out. Started from r²SCAN it averaged 0.1 eV above 24 simple solids' measured gaps, and started from HSE06 0.3, scattering by 0.2. From r²SCAN, shallow filled d levels left gaps too narrow, by 1.4 eV in CuCl and 0.5 in ZnO, probably partly because our basis is incomplete. The DFT code calculates the quasiparticle levels. Our own scripts extrapolate them in plane waves and k-points, interpolate the corrections onto the crystal's denser bands, and for heavy atoms may estimate spin–orbit coupling from its effect in r²SCAN."}, "notes": ["G₀W₀ from HSE06, by the DFT code, on the structure that r²SCAN relaxed in the DFT code, with the screening's full dependence on frequency and without spin–orbit coupling or phonons."], "caution": "Some of these results are doubtful; see the notes after them.", "values": {"band_gap_by_G₀W₀_from_HSE06_in_eV": 0.16, "least_direct_gap_by_G₀W₀_from_HSE06_in_eV": 0.59, "excess_of_the_least_direct_gap_over_the_band_gap_by_G₀W₀_from_HSE06_in_eV": 0.43}, "structure": {"cell": {"a": 6.071}, "sites": [["La", "4a", 0, 0, 0], ["P", "4b", 0.5, 0.5, 0.5]], "relaxed_in": "r²SCAN", "starting_structure": "a measured one from the Crystallography Open Database"}, "notes_on_the_results": {"notes": ["Band gap by G₀W₀: 0.16 eV, indirect, from Γ to X. The least direct gap is 0.59 eV, at X.", "In HSE06, G₀W₀'s two edge states lie 0.15 eV apart. With bare exact exchange in place of HSE06's exchange and correlation they would lie 4.0 eV apart, so screening takes back 3.8 eV. The quasiparticles' weights Z are 0.74 at the top and 0.74 at the bottom.", "Convergence: 343 k-points, with the screening and the empty bands cut off at 100 eV, give an unconverged 0.00 eV. Extrapolating the mesh, from 128 and 343 points, changes that by +0.05 eV. Extrapolating the basis, by runs with harder PAW files and cutoffs of up to 600 eV on a coarser mesh, changes it by +0.11 eV. The numerical error is about ±0.08 eV, mostly from the basis.", "So narrow a gap in HSE06 screens too strongly, and one step of GW from it is unreliable. Spin–orbit coupling narrows r²SCAN's gap by 0.03 eV."], "on_the_method": {"caveats": ["So narrow a gap in HSE06 screens too strongly, and one step of GW from it is unreliable.", "The numerical error is about ±0.08 eV, mostly from the basis."], "uncertainty_of_the_calculation": {"band gap": "0.08 eV"}}}, "run_times": {"this_calculation": ["G₀W₀@HSE06 quasiparticle energies with their ground state, 3 runs (2 atoms, 135 bands, 100 eV screening cutoff): from 23 s (4×4×4 k-mesh) to 3.0 min (7×7×7 k-mesh) on 4 vCPUs (AMD EPYC), summing to 4.2 min.", "G₀W₀@HSE06 quasiparticle energies with their ground state, 3 runs (2 atoms, 4×4×4 k-mesh): from 5.6 min (541 bands, 260 eV screening cutoff) to 26 min (1,875 bands, 600 eV screening cutoff) on 16 vCPUs, summing to 38 min.", "HSE06 ground state for G₀W₀, with its SCF unconverged (2 atoms, 2×2×2 k-mesh): 5 s on 4 vCPUs (AMD EPYC).", "HSE06 ground state for G₀W₀, unfinished (2 atoms, 2×2×2 k-mesh): 5 s on 4 vCPUs (AMD EPYC).", "r²SCAN single point with band energies (2 atoms, 7×7×7 k-mesh, bands at 27 k-points): 2 s on 4 vCPUs (AMD EPYC).", "r²SCAN+SOC single point with band energies (2 atoms, 7×7×7 k-mesh, with a search for the band edges over many further k-points): 9 s on 4 vCPUs (AMD EPYC).", "Together these used 11 vCPU-hours."]}}